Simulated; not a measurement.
{"material": "amorphous Be₀.₆Zr₀.₄O₁.₄ on 4H-SiC", "family": "amorphous insulators on GaN and silicon carbide", "design": {"channel": "4H-SiC", "host": "Be", "guest": "Zr", "share": 0.4, "nitrogen": 0}, "what": "one periodic stack of amorphous Be₀.₆Zr₀.₄O₁.₄ and 4H-SiC(0001), with two interfaces", "formula": "Be27Zr18C120H24O75Si120", "method": "Quenched from the melt with the learned potential PET-MAD, and partly relaxed in r²SCAN with the channel's inner planes held. The barriers use this stack's line-up, HSE06 edges for the channel, and dielectric-dependent PBE0 edges for the vibrating glass. The channel is two mirrored halves, whose backs are capped with hydrogen and face each other across a gap.", "check_against_measurements": {"summary": "Barriers for holes were compared with 18 photoemission values from three groups, mostly of simple oxides on GaN. A change of insulator within one group's values was 0.63 eV off, against 1.03 eV for predicting no change, but among the metal oxides alone it was hardly better than predicting no change. Barriers for electrons failed the same check (1.6 eV off, no better than no change), and oxynitrides, the interface's own dipole and the other properties are unchecked.", "properties": {"barrier for holes": {"bar": "missed, with an error in a change of 0.63 eV, where 0.5 was allowed and predicting no change gives 1.03", "least_change_taken_as_resolved": "0.65 eV"}}, "failed": {"barrier for electrons": "an error in a change of 1.63 eV, against a bar of 0.50 and 1.60 for predicting no change"}}, "known_limit": "Against 12 measured cases on GaN and SiC, ten of this method's conduction edges were within about 0.8 eV, as often high as low. MgO's was about 3 eV too low, and that of an oxide of Al and Ti 1.5 eV too high. So a change in the barrier for electrons between insulators was no better than predicting none.", "caveats": ["By our own rule, a cell is partly crystallised if its cations' strongest Bragg peak is over half a perfect crystal's. Glassy ones have 0.15 to 0.4 of it, and some lie between.", "The hybrid's gaps of these glasses can miss those of real films by about 2 eV either way. Silica's is 9.9 eV against a measured 8.9 (Afanas'ev and Stesmans, 2000), and MgO's barriers on GaN are 2.3 eV for holes and 0.1 for electrons, against a measured 1.2 and 2.8 (Supardan and colleagues, 2019)."], "quench_ps": 14.1, "partly_crystallised": false, "strongest_bragg_peak_of_the_cations": 0.178, "barriers_ev": {"electrons": 0.831, "holes": 2.479}, "r2scan_gap_at_one_k_point_ev": 3.0, "largest_force_left_ev_angstrom": 0.097, "structure_from_learned_potential": {"lattice_angstrom": [[9.228, 5.328, 0.0], [-9.228, 5.328, 0.0], [0.0, 0.0, 42.757]], "sites_fractional": [["Si", 0.9958, 0.5038, 0.6412], ["Si", 0.1674, 0.8401, 0.6428], ["Si", 0.0007, 0.0049, 0.64], ["Si", 0.1594, 0.3339, 0.6436], ["Si", 0.3288, 0.6748, 0.6404], ["Si", 0.3379, 0.175, 0.6409], ["Si", 0.5059, 0.5038, 0.6421], ["Si", 0.6607, 0.8305, 0.6428], ["Si", 0.5062, 0.0054, 0.6394], ["Si", 0.6645, 0.3349, 0.6381], ["Si", 0.8413, 0.6746, 0.6424], ["Si", 0.8312, 0.1738, 0.6409], ["C", 0.1611, 0.6705, 0.6262], ["C", 0.336, 0.0048, 0.6276], ["C", 0.1681, 0.1725, 0.6269], ["C", 0.3329, 0.503, 0.6297], ["C", 0.5003, 0.8359, 0.6255], ["C", 0.5001, 0.3384, 0.6251], ["C", 0.6709, 0.6708, 0.6274], ["C", 0.8298, 0.0025, 0.6283], ["C", 0.6676, 0.1706, 0.6241], ["C", 0.8317, 0.5049, 0.6264], ["C", 0.0025, 0.8393, 0.6258], ["C", 0.9993, 0.3381, 0.6264], ["Si", 0.1653, 0.6675, 0.5823], ["Si", 0.3333, 0.0004, 0.5825], ["Si", 0.167, 0.168, 0.5824], ["Si", 0.333, 0.5001, 0.5834], ["Si", 0.5004, 0.8337, 0.5819], ["Si", 0.4997, 0.3343, 0.5815], ["Si", 0.6677, 0.6675, 0.5827], ["Si", 0.8321, 1.0, 0.5828], ["Si", 0.667, 0.167, 0.5811], ["Si", 0.8334, 0.5014, 0.5821], ["Si", 0.0004, 0.8339, 0.5821], ["Si", 0.0002, 0.3343, 0.5823], ["C", 0.1667, 0.5, 0.5675], ["C", 0.3333, 0.8333, 0.5675], ["C", 0.1667, 1.0, 0.5675], ["C", 0.3333, 0.3333, 0.5675], ["C", 0.5, 0.6667, 0.5675], ["C", 0.5, 0.1667, 0.5675], ["C", 0.6667, 0.5, 0.5675], ["C", 0.8333, 0.8333, 0.5675], ["C", 0.6667, 1.0, 0.5675], ["C", 0.8333, 0.3333, 0.5675], ["C", 0.0, 0.6667, 0.5675], ["C", 0.0, 0.1667, 0.5675], ["Si", 0.1667, 0.5, 0.5232], ["Si", 0.3333, 0.8333, 0.5232], ["Si", 0.1667, 1.0, 0.5232], ["Si", 0.3333, 0.3333, 0.5232], ["Si", 0.5, 0.6667, 0.5232], ["Si", 0.5, 0.1667, 0.5232], ["Si", 0.6667, 0.5, 0.5232], ["Si", 0.8333, 0.8333, 0.5232], ["Si", 0.6667, 1.0, 0.5232], ["Si", 0.8333, 0.3333, 0.5232], ["Si", 0.0, 0.6667, 0.5232], ["Si", 0.0, 0.1667, 0.5232], ["C", 0.1667, 0.6667, 0.5084], ["C", 0.3333, 0.0, 0.5084], ["C", 0.1667, 0.1667, 0.5084], ["C", 0.3333, 0.5, 0.5084], ["C", 0.5, 0.8333, 0.5084], ["C", 0.5, 0.3333, 0.5084], ["C", 0.6667, 0.6667, 0.5084], ["C", 0.8333, 0.0, 0.5084], ["C", 0.6667, 0.1667, 0.5084], ["C", 0.8333, 0.5, 0.5084], ["C", 0.0, 0.8333, 0.5084], ["C", 0.0, 0.3333, 0.5084], ["Si", 0.1667, 0.6667, 0.4643], ["Si", 0.3333, 0.0, 0.4643], ["Si", 0.1667, 0.1667, 0.4643], ["Si", 0.3333, 0.5, 0.4643], ["Si", 0.5, 0.8333, 0.4643], ["Si", 0.5, 0.3333, 0.4643], ["Si", 0.6667, 0.6667, 0.4643], ["Si", 0.8333, 0.0, 0.4643], ["Si", 0.6667, 0.1667, 0.4643], ["Si", 0.8333, 0.5, 0.4643], ["Si", 0.0, 0.8333, 0.4643], ["Si", 0.0, 0.3333, 0.4643], ["C", 1.0, 0.5, 0.4497], ["C", 0.1667, 0.8333, 0.4497], ["C", 0.0, 0.0, 0.4497], ["C", 0.1667, 0.3333, 0.4497], ["C", 0.3333, 0.6667, 0.4497], ["C", 0.3333, 0.1667, 0.4497], ["C", 0.5, 0.5, 0.4497], ["C", 0.6667, 0.8333, 0.4497], ["C", 0.5, 1.0, 0.4497], ["C", 0.6667, 0.3333, 0.4497], ["C", 0.8333, 0.6667, 0.4497], ["C", 0.8333, 0.1667, 0.4497], ["Si", 1.0, 0.5, 0.4054], ["Si", 0.1667, 0.8333, 0.4054], ["Si", 0.0, 0.0, 0.4054], ["Si", 0.1667, 0.3333, 0.4054], ["Si", 0.3333, 0.6667, 0.4054], ["Si", 0.3333, 0.1667, 0.4054], ["Si", 0.5, 0.5, 0.4054], ["Si", 0.6667, 0.8333, 0.4054], ["Si", 0.5, 1.0, 0.4054], ["Si", 0.6667, 0.3333, 0.4054], ["Si", 0.8333, 0.6667, 0.4054], ["Si", 0.8333, 0.1667, 0.4054], ["C", 0.1667, 0.6667, 0.3906], ["C", 0.3333, 0.0, 0.3906], ["C", 0.1667, 0.1667, 0.3906], ["C", 0.3333, 0.5, 0.3906], ["C", 0.5, 0.8333, 0.3906], ["C", 0.5, 0.3333, 0.3906], ["C", 0.6667, 0.6667, 0.3906], ["C", 0.8333, 0.0, 0.3906], ["C", 0.6667, 0.1667, 0.3906], ["C", 0.8333, 0.5, 0.3906], ["C", 0.0, 0.8333, 0.3906], ["C", 0.0, 0.3333, 0.3906], ["H", 0.1667, 0.6667, 0.3656], ["H", 0.3333, 0.0, 0.3656], ["H", 0.1667, 0.1667, 0.3656], ["H", 0.3333, 0.5, 0.3656], ["H", 0.5, 0.8333, 0.3656], ["H", 0.5, 0.3333, 0.3656], ["H", 0.6667, 0.6667, 0.3656], ["H", 0.8333, 0.0, 0.3656], ["H", 0.6667, 0.1667, 0.3656], ["H", 0.8333, 0.5, 0.3656], ["H", 0.0, 0.8333, 0.3656], ["H", 0.0, 0.3333, 0.3656], ["Si", 0.0001, 0.4967, 0.0005], ["Si", 0.1629, 0.8309, 0.9993], ["Si", 0.9992, 0.9961, 0.9986], ["Si", 0.1696, 0.3334, 0.0], ["Si", 0.3312, 0.6641, 0.0004], ["Si", 0.3386, 0.1654, 0.9993], ["Si", 0.5045, 0.498, 0.0006], ["Si", 0.6684, 0.8305, 0.0002], ["Si", 0.4935, 0.9938, 0.9988], ["Si", 0.6696, 0.3322, 0.9987], ["Si", 0.836, 0.6668, 0.0011], ["Si", 0.837, 0.1633, 0.9998], ["C", 0.1658, 0.6647, 0.0147], ["C", 0.3314, 0.9966, 0.0147], ["C", 0.1681, 0.1648, 0.0128], ["C", 0.3359, 0.4995, 0.0144], ["C", 0.4997, 0.8304, 0.0139], ["C", 0.5037, 0.3316, 0.0149], ["C", 0.6687, 0.6659, 0.0152], ["C", 0.8344, 0.9977, 0.0149], ["C", 0.6661, 0.1628, 0.0125], ["C", 0.8341, 0.498, 0.0145], ["C", 0.9997, 0.8333, 0.0154], ["C", 0.001, 0.3306, 0.0151], ["Si", 0.1665, 0.6666, 0.0588], ["Si", 0.3329, 0.9994, 0.0586], ["Si", 0.1667, 0.166, 0.0581], ["Si", 0.3338, 0.5, 0.0588], ["Si", 0.4998, 0.833, 0.0586], ["Si", 0.5009, 0.3329, 0.0588], ["Si", 0.6672, 0.6669, 0.0591], ["Si", 0.8337, 0.9996, 0.0588], ["Si", 0.6662, 0.1659, 0.058], ["Si", 0.8333, 0.4995, 0.0588], ["Si", 0.0, 0.8338, 0.059], ["Si", 0.0001, 0.3327, 0.059], ["C", 0.1667, 0.5, 0.0735], ["C", 0.3333, 0.8333, 0.0735], ["C", 0.1667, 1.0, 0.0735], ["C", 0.3333, 0.3333, 0.0735], ["C", 0.5, 0.6667, 0.0735], ["C", 0.5, 0.1667, 0.0735], ["C", 0.6667, 0.5, 0.0735], ["C", 0.8333, 0.8333, 0.0735], ["C", 0.6667, 1.0, 0.0735], ["C", 0.8333, 0.3333, 0.0735], ["C", 0.0, 0.6667, 0.0735], ["C", 0.0, 0.1667, 0.0735], ["Si", 0.1667, 0.5, 0.1178], ["Si", 0.3333, 0.8333, 0.1178], ["Si", 0.1667, 1.0, 0.1178], ["Si", 0.3333, 0.3333, 0.1178], ["Si", 0.5, 0.6667, 0.1178], ["Si", 0.5, 0.1667, 0.1178], ["Si", 0.6667, 0.5, 0.1178], ["Si", 0.8333, 0.8333, 0.1178], ["Si", 0.6667, 1.0, 0.1178], ["Si", 0.8333, 0.3333, 0.1178], ["Si", 0.0, 0.6667, 0.1178], ["Si", 0.0, 0.1667, 0.1178], ["C", 0.1667, 0.6667, 0.1325], ["C", 0.3333, 0.0, 0.1325], ["C", 0.1667, 0.1667, 0.1325], ["C", 0.3333, 0.5, 0.1325], ["C", 0.5, 0.8333, 0.1325], ["C", 0.5, 0.3333, 0.1325], ["C", 0.6667, 0.6667, 0.1325], ["C", 0.8333, 0.0, 0.1325], ["C", 0.6667, 0.1667, 0.1325], ["C", 0.8333, 0.5, 0.1325], ["C", 0.0, 0.8333, 0.1325], ["C", 0.0, 0.3333, 0.1325], ["Si", 0.1667, 0.6667, 0.1767], ["Si", 0.3333, 0.0, 0.1767], ["Si", 0.1667, 0.1667, 0.1767], ["Si", 0.3333, 0.5, 0.1767], ["Si", 0.5, 0.8333, 0.1767], ["Si", 0.5, 0.3333, 0.1767], ["Si", 0.6667, 0.6667, 0.1767], ["Si", 0.8333, 0.0, 0.1767], ["Si", 0.6667, 0.1667, 0.1767], ["Si", 0.8333, 0.5, 0.1767], ["Si", 0.0, 0.8333, 0.1767], ["Si", 0.0, 0.3333, 0.1767], ["C", 1.0, 0.5, 0.1913], ["C", 0.1667, 0.8333, 0.1913], ["C", 0.0, 0.0, 0.1913], ["C", 0.1667, 0.3333, 0.1913], ["C", 0.3333, 0.6667, 0.1913], ["C", 0.3333, 0.1667, 0.1913], ["C", 0.5, 0.5, 0.1913], ["C", 0.6667, 0.8333, 0.1913], ["C", 0.5, 1.0, 0.1913], ["C", 0.6667, 0.3333, 0.1913], ["C", 0.8333, 0.6667, 0.1913], ["C", 0.8333, 0.1667, 0.1913], ["Si", 1.0, 0.5, 0.2356], ["Si", 0.1667, 0.8333, 0.2356], ["Si", 0.0, 0.0, 0.2356], ["Si", 0.1667, 0.3333, 0.2356], ["Si", 0.3333, 0.6667, 0.2356], ["Si", 0.3333, 0.1667, 0.2356], ["Si", 0.5, 0.5, 0.2356], ["Si", 0.6667, 0.8333, 0.2356], ["Si", 0.5, 1.0, 0.2356], ["Si", 0.6667, 0.3333, 0.2356], ["Si", 0.8333, 0.6667, 0.2356], ["Si", 0.8333, 0.1667, 0.2356], ["C", 0.1667, 0.6667, 0.2503], ["C", 0.3333, 0.0, 0.2503], ["C", 0.1667, 0.1667, 0.2503], ["C", 0.3333, 0.5, 0.2503], ["C", 0.5, 0.8333, 0.2503], ["C", 0.5, 0.3333, 0.2503], ["C", 0.6667, 0.6667, 0.2503], ["C", 0.8333, 0.0, 0.2503], ["C", 0.6667, 0.1667, 0.2503], ["C", 0.8333, 0.5, 0.2503], ["C", 0.0, 0.8333, 0.2503], ["C", 0.0, 0.3333, 0.2503], ["H", 0.1667, 0.6667, 0.2753], ["H", 0.3333, 0.0, 0.2753], ["H", 0.1667, 0.1667, 0.2753], ["H", 0.3333, 0.5, 0.2753], ["H", 0.5, 0.8333, 0.2753], ["H", 0.5, 0.3333, 0.2753], ["H", 0.6667, 0.6667, 0.2753], ["H", 0.8333, 0.0, 0.2753], ["H", 0.6667, 0.1667, 0.2753], ["H", 0.8333, 0.5, 0.2753], ["H", 0.0, 0.8333, 0.2753], ["H", 0.0, 0.3333, 0.2753], ["Zr", 0.9324, 0.7966, 0.818], ["Be", 0.9965, 0.7908, 0.9463], ["O", 0.5555, 0.3958, 0.767], ["O", 0.3644, 0.1637, 0.7413], ["O", 0.5345, 0.5049, 0.6803], ["O", 0.0691, 0.9889, 0.7942], ["Zr", 0.4652, 0.8587, 0.787], ["O", 0.6821, 0.8424, 0.9618], ["O", 0.6153, 0.6461, 0.839], ["O", 0.1764, 0.7616, 0.8736], ["O", 0.1096, 0.4366, 0.9155], ["O", 0.5184, 0.3475, 0.9049], ["Zr", 0.5851, 0.279, 0.8037], ["Be", 0.1316, 0.3081, 0.9286], ["Zr", 0.0121, 0.9907, 0.8949], ["O", 0.4991, 0.6556, 0.7861], ["O", 0.976, 0.9819, 0.9599], ["O", 0.6598, 0.1422, 0.9157], ["Be", 0.966, 0.3415, 0.694], ["Be", 0.8315, 0.2755, 0.7926], ["O", 0.6274, 0.6465, 0.9069], ["Be", 0.4517, 0.0778, 0.7458], ["O", 0.3515, 0.1989, 0.6793], ["Zr", 0.1425, 0.3954, 0.8681], ["O", 0.9327, 0.3456, 0.7294], ["O", 0.6102, 0.8945, 0.7468], ["Be", 0.8335, 0.9929, 0.9495], ["Be", 0.1318, 0.3136, 0.7965], ["Be", 0.704, 0.8078, 0.745], ["O", 0.8399, 0.914, 0.7619], ["Zr", 0.842, 0.434, 0.8569], ["O", 0.7554, 0.2451, 0.8247], ["Be", 0.1564, 0.6918, 0.8359], ["O", 0.2754, 0.3126, 0.7887], ["O", 0.3201, 0.7121, 0.6765], ["O", 0.3015, 0.3366, 0.8561], ["O", 0.6718, 0.9416, 0.806], ["O", 0.8243, 0.4667, 0.904], ["O", 0.0077, 0.4838, 0.9622], ["Zr", 0.3406, 0.5266, 0.7579], ["O", 0.8443, 0.6696, 0.9623], ["O", 0.1565, 0.8565, 0.6809], ["O", 0.4291, 0.6363, 0.7191], ["O", 0.6323, 0.9678, 0.8665], ["Be", 0.018, 0.7249, 0.8827], ["O", 0.0689, 0.7122, 0.8043], ["O", 0.6231, 0.204, 0.7274], ["O", 0.9733, 0.7901, 0.9101], ["O", 0.5278, 0.5014, 0.9632], ["O", 0.5092, 0.0666, 0.781], ["Be", 0.1636, 0.514, 0.9488], ["Be", 0.9795, 0.257, 0.7519], ["O", 0.3493, 0.5856, 0.8747], ["Be", 0.6496, 0.795, 0.9232], ["O", 0.9101, 0.6579, 0.8549], ["O", 0.0938, 0.2056, 0.9013], ["Be", 0.6618, 0.9998, 0.9036], ["Be", 0.1777, 0.8511, 0.7204], ["Zr", 0.5367, 0.3449, 0.7128], ["O", 0.9772, 0.4923, 0.6796], ["O", 0.7683, 0.4864, 0.7265], ["Zr", 0.0552, 0.5813, 0.7679], ["Zr", 0.2054, 0.1461, 0.8266], ["O", 0.822, 0.198, 0.679], ["Be", 0.5715, 0.6452, 0.7022], ["O", 0.63, 0.8018, 0.6809], ["Be", 0.0093, 0.8624, 0.693], ["O", 0.3403, 0.7834, 0.8268], ["Be", 0.7868, 0.3501, 0.7394], ["Be", 0.372, 0.293, 0.7618], ["O", 0.1333, 0.9677, 0.8555], ["Be", 0.9144, 0.585, 0.7035], ["Zr", 0.1766, 0.1592, 0.7103], ["O", 0.1115, 0.4121, 0.7735], ["O", 0.6867, 0.3421, 0.9597], ["Zr", 0.4111, 0.811, 0.8719], ["O", 0.5388, 0.0202, 0.6777], ["O", 0.0547, 0.2418, 0.8282], ["O", 0.8587, 0.1652, 0.7777], ["O", 0.2792, 0.6828, 0.7655], ["O", 0.363, 0.1711, 0.9621], ["O", 0.519, 0.832, 0.9161], ["O", 0.1384, 0.823, 0.9621], ["Be", 0.434, 0.8206, 0.9464], ["O", 0.6679, 0.6598, 0.7321], ["O", 0.4666, 0.9685, 0.9607], ["Zr", 0.4633, 0.8379, 0.708], ["O", 0.7671, 0.6553, 0.7895], ["O", 0.3477, 0.3674, 0.7301], ["O", 0.6445, 0.4044, 0.8425], ["O", 0.8518, 0.1549, 0.9611], ["O", 0.4069, 0.9914, 0.8852], ["O", 0.1207, 0.3096, 0.6818], ["Zr", 0.8042, 0.0741, 0.8392], ["Be", 0.6226, 0.6482, 0.8039], ["O", 0.8969, 0.9528, 0.8507], ["O", 0.6488, 0.3111, 0.6759], ["Zr", 0.8516, 0.3112, 0.926], ["O", 0.8956, 0.2807, 0.8774], ["O", 0.8794, 0.6941, 0.6809], ["O", 0.0501, 0.6788, 0.7294], ["O", 0.7968, 0.9609, 0.9131], ["O", 0.1779, 0.359, 0.962], ["O", 0.2279, 0.0401, 0.9081], ["O", 0.3934, 0.1666, 0.8208], ["Be", 0.007, 0.991, 0.7583], ["O", 0.3493, 0.9163, 0.7311], ["Zr", 0.5021, 0.5049, 0.8696], ["Be", 0.2428, 0.9466, 0.88], ["Be", 0.7112, 0.5692, 0.7542], ["O", 0.0823, 0.9386, 0.7279], ["O", 0.0548, 0.1629, 0.7441], ["Zr", 0.6727, 0.5122, 0.9324], ["Zr", 0.4411, 0.1377, 0.9225], ["Be", 0.6647, 0.1784, 0.6917], ["O", 0.8302, 0.4032, 0.7773], ["Be", 0.7615, 0.9978, 0.7724], ["O", 0.3184, 0.6638, 0.9609], ["O", 0.0111, 0.0019, 0.6783], ["O", 0.0672, 0.5151, 0.8429]]}, "structure_after_r2scan": {"lattice_angstrom": [[9.228, 5.328, 0.0], [-9.228, 5.328, 0.0], [0.0, 0.0, 42.757]], "sites_fractional": [["Si", 0.9956, 0.5021, 0.641], ["Si", 0.1674, 0.8387, 0.6425], ["Si", 0.0002, 0.0032, 0.64], ["Si", 0.1596, 0.3323, 0.6433], ["Si", 0.3283, 0.6732, 0.6404], ["Si", 0.3373, 0.1735, 0.6408], ["Si", 0.5054, 0.5021, 0.642], ["Si", 0.66, 0.8283, 0.6427], ["Si", 0.5057, 0.0039, 0.6394], ["Si", 0.6639, 0.3333, 0.6381], ["Si", 0.8409, 0.6729, 0.6423], ["Si", 0.8307, 0.1717, 0.6407], ["C", 0.161, 0.669, 0.6262], ["C", 0.336, 0.0037, 0.6276], ["C", 0.1676, 0.1707, 0.6268], ["C", 0.3328, 0.502, 0.6297], ["C", 0.4999, 0.8344, 0.6255], ["C", 0.4997, 0.3369, 0.6251], ["C", 0.6706, 0.6692, 0.6274], ["C", 0.8294, 0.0007, 0.6285], ["C", 0.6673, 0.1693, 0.6241], ["C", 0.8313, 0.5031, 0.6264], ["C", 0.0021, 0.8379, 0.6258], ["C", 0.9992, 0.3365, 0.6263], ["Si", 0.165, 0.6671, 0.5822], ["Si", 0.3334, 0.0003, 0.5825], ["Si", 0.167, 0.1676, 0.5824], ["Si", 0.333, 0.4999, 0.5833], ["Si", 0.5003, 0.8335, 0.5819], ["Si", 0.4997, 0.3341, 0.5816], ["Si", 0.6678, 0.6672, 0.5827], ["Si", 0.8319, 0.9996, 0.5829], ["Si", 0.6669, 0.1668, 0.5811], ["Si", 0.8331, 0.5011, 0.5821], ["Si", 0.0003, 0.8336, 0.5821], ["Si", 0.0001, 0.334, 0.5823], ["C", 0.1667, 0.5, 0.5675], ["C", 0.3333, 0.8333, 0.5675], ["C", 0.1667, 1.0, 0.5675], ["C", 0.3333, 0.3333, 0.5675], ["C", 0.5, 0.6667, 0.5675], ["C", 0.5, 0.1667, 0.5675], ["C", 0.6667, 0.5, 0.5675], ["C", 0.8333, 0.8333, 0.5675], ["C", 0.6667, 1.0, 0.5675], ["C", 0.8333, 0.3333, 0.5675], ["C", 0.0, 0.6667, 0.5675], ["C", 0.0, 0.1667, 0.5675], ["Si", 0.1667, 0.5, 0.5232], ["Si", 0.3333, 0.8333, 0.5232], ["Si", 0.1667, 1.0, 0.5232], ["Si", 0.3333, 0.3333, 0.5232], ["Si", 0.5, 0.6667, 0.5232], ["Si", 0.5, 0.1667, 0.5232], ["Si", 0.6667, 0.5, 0.5232], ["Si", 0.8333, 0.8333, 0.5232], ["Si", 0.6667, 1.0, 0.5232], ["Si", 0.8333, 0.3333, 0.5232], ["Si", 0.0, 0.6667, 0.5232], ["Si", 0.0, 0.1667, 0.5232], ["C", 0.1667, 0.6667, 0.5084], ["C", 0.3333, 0.0, 0.5084], ["C", 0.1667, 0.1667, 0.5084], ["C", 0.3333, 0.5, 0.5084], ["C", 0.5, 0.8333, 0.5084], ["C", 0.5, 0.3333, 0.5084], ["C", 0.6667, 0.6667, 0.5084], ["C", 0.8333, 0.0, 0.5084], ["C", 0.6667, 0.1667, 0.5084], ["C", 0.8333, 0.5, 0.5084], ["C", 0.0, 0.8333, 0.5084], ["C", 0.0, 0.3333, 0.5084], ["Si", 0.1667, 0.6667, 0.4643], ["Si", 0.3333, 0.0, 0.4643], ["Si", 0.1667, 0.1667, 0.4643], ["Si", 0.3333, 0.5, 0.4643], ["Si", 0.5, 0.8333, 0.4643], ["Si", 0.5, 0.3333, 0.4643], ["Si", 0.6667, 0.6667, 0.4643], ["Si", 0.8333, 0.0, 0.4643], ["Si", 0.6667, 0.1667, 0.4643], ["Si", 0.8333, 0.5, 0.4643], ["Si", 0.0, 0.8333, 0.4643], ["Si", 0.0, 0.3333, 0.4643], ["C", 1.0, 0.5, 0.4497], ["C", 0.1667, 0.8333, 0.4497], ["C", 0.0, 0.0, 0.4497], ["C", 0.1667, 0.3333, 0.4497], ["C", 0.3333, 0.6667, 0.4497], ["C", 0.3333, 0.1667, 0.4497], ["C", 0.5, 0.5, 0.4497], ["C", 0.6667, 0.8333, 0.4497], ["C", 0.5, 1.0, 0.4497], ["C", 0.6667, 0.3333, 0.4497], ["C", 0.8333, 0.6667, 0.4497], ["C", 0.8333, 0.1667, 0.4497], ["Si", 1.0, 0.5, 0.4054], ["Si", 0.1667, 0.8333, 0.4054], ["Si", 0.0, 0.0, 0.4054], ["Si", 0.1667, 0.3333, 0.4054], ["Si", 0.3333, 0.6667, 0.4054], ["Si", 0.3333, 0.1667, 0.4054], ["Si", 0.5, 0.5, 0.4054], ["Si", 0.6667, 0.8333, 0.4054], ["Si", 0.5, 1.0, 0.4054], ["Si", 0.6667, 0.3333, 0.4054], ["Si", 0.8333, 0.6667, 0.4054], ["Si", 0.8333, 0.1667, 0.4054], ["C", 0.1667, 0.6667, 0.3906], ["C", 0.3333, 0.0, 0.3906], ["C", 0.1667, 0.1667, 0.3906], ["C", 0.3333, 0.5, 0.3906], ["C", 0.5, 0.8333, 0.3906], ["C", 0.5, 0.3333, 0.3906], ["C", 0.6667, 0.6667, 0.3906], ["C", 0.8333, 0.0, 0.3906], ["C", 0.6667, 0.1667, 0.3906], ["C", 0.8333, 0.5, 0.3906], ["C", 0.0, 0.8333, 0.3906], ["C", 0.0, 0.3333, 0.3906], ["H", 0.1667, 0.6667, 0.3656], ["H", 0.3333, 0.0, 0.3656], ["H", 0.1667, 0.1667, 0.3656], ["H", 0.3333, 0.5, 0.3656], ["H", 0.5, 0.8333, 0.3656], ["H", 0.5, 0.3333, 0.3656], ["H", 0.6667, 0.6667, 0.3656], ["H", 0.8333, 0.0, 0.3656], ["H", 0.6667, 0.1667, 0.3656], ["H", 0.8333, 0.5, 0.3656], ["H", 0.0, 0.8333, 0.3656], ["H", 0.0, 0.3333, 0.3656], ["Si", 0.9996, 0.4958, 0.0006], ["Si", 0.1625, 0.8295, 0.9994], ["Si", 0.9985, 0.9963, 0.9983], ["Si", 0.1689, 0.3325, 0.0002], ["Si", 0.33, 0.6626, 0.0005], ["Si", 0.3378, 0.1645, 0.9995], ["Si", 0.5038, 0.4971, 0.0007], ["Si", 0.6676, 0.8297, 0.0003], ["Si", 0.4926, 0.9929, 0.9989], ["Si", 0.6687, 0.331, 0.999], ["Si", 0.8354, 0.6654, 0.0012], ["Si", 0.8358, 0.1626, 0.0], ["C", 0.1653, 0.6639, 0.0148], ["C", 0.3307, 0.9957, 0.0146], ["C", 0.1676, 0.164, 0.0127], ["C", 0.3355, 0.4986, 0.0144], ["C", 0.499, 0.8294, 0.0138], ["C", 0.5027, 0.3306, 0.015], ["C", 0.6683, 0.6652, 0.0151], ["C", 0.8335, 0.9971, 0.0149], ["C", 0.6653, 0.1617, 0.0126], ["C", 0.8337, 0.4971, 0.0146], ["C", 0.9993, 0.8328, 0.015], ["C", 0.0003, 0.3298, 0.0151], ["Si", 0.1663, 0.6663, 0.0588], ["Si", 0.3327, 0.9991, 0.0586], ["Si", 0.1665, 0.1658, 0.0581], ["Si", 0.3338, 0.4999, 0.0588], ["Si", 0.4996, 0.8326, 0.0586], ["Si", 0.5008, 0.3327, 0.0588], ["Si", 0.6672, 0.6667, 0.059], ["Si", 0.8336, 0.9995, 0.0588], ["Si", 0.666, 0.1657, 0.0581], ["Si", 0.8332, 0.4994, 0.0588], ["Si", 0.9999, 0.8337, 0.0588], ["Si", 0.9999, 0.3325, 0.059], ["C", 0.1667, 0.5, 0.0735], ["C", 0.3333, 0.8333, 0.0735], ["C", 0.1667, 1.0, 0.0735], ["C", 0.3333, 0.3333, 0.0735], ["C", 0.5, 0.6667, 0.0735], ["C", 0.5, 0.1667, 0.0735], ["C", 0.6667, 0.5, 0.0735], ["C", 0.8333, 0.8333, 0.0735], ["C", 0.6667, 1.0, 0.0735], ["C", 0.8333, 0.3333, 0.0735], ["C", 0.0, 0.6667, 0.0735], ["C", 0.0, 0.1667, 0.0735], ["Si", 0.1667, 0.5, 0.1178], ["Si", 0.3333, 0.8333, 0.1178], ["Si", 0.1667, 1.0, 0.1178], ["Si", 0.3333, 0.3333, 0.1178], ["Si", 0.5, 0.6667, 0.1178], ["Si", 0.5, 0.1667, 0.1178], ["Si", 0.6667, 0.5, 0.1178], ["Si", 0.8333, 0.8333, 0.1178], ["Si", 0.6667, 1.0, 0.1178], ["Si", 0.8333, 0.3333, 0.1178], ["Si", 0.0, 0.6667, 0.1178], ["Si", 0.0, 0.1667, 0.1178], ["C", 0.1667, 0.6667, 0.1325], ["C", 0.3333, 0.0, 0.1325], ["C", 0.1667, 0.1667, 0.1325], ["C", 0.3333, 0.5, 0.1325], ["C", 0.5, 0.8333, 0.1325], ["C", 0.5, 0.3333, 0.1325], ["C", 0.6667, 0.6667, 0.1325], ["C", 0.8333, 0.0, 0.1325], ["C", 0.6667, 0.1667, 0.1325], ["C", 0.8333, 0.5, 0.1325], ["C", 0.0, 0.8333, 0.1325], ["C", 0.0, 0.3333, 0.1325], ["Si", 0.1667, 0.6667, 0.1767], ["Si", 0.3333, 0.0, 0.1767], ["Si", 0.1667, 0.1667, 0.1767], ["Si", 0.3333, 0.5, 0.1767], ["Si", 0.5, 0.8333, 0.1767], ["Si", 0.5, 0.3333, 0.1767], ["Si", 0.6667, 0.6667, 0.1767], ["Si", 0.8333, 0.0, 0.1767], ["Si", 0.6667, 0.1667, 0.1767], ["Si", 0.8333, 0.5, 0.1767], ["Si", 0.0, 0.8333, 0.1767], ["Si", 0.0, 0.3333, 0.1767], ["C", 1.0, 0.5, 0.1913], ["C", 0.1667, 0.8333, 0.1913], ["C", 0.0, 0.0, 0.1913], ["C", 0.1667, 0.3333, 0.1913], ["C", 0.3333, 0.6667, 0.1913], ["C", 0.3333, 0.1667, 0.1913], ["C", 0.5, 0.5, 0.1913], ["C", 0.6667, 0.8333, 0.1913], ["C", 0.5, 1.0, 0.1913], ["C", 0.6667, 0.3333, 0.1913], ["C", 0.8333, 0.6667, 0.1913], ["C", 0.8333, 0.1667, 0.1913], ["Si", 1.0, 0.5, 0.2356], ["Si", 0.1667, 0.8333, 0.2356], ["Si", 0.0, 0.0, 0.2356], ["Si", 0.1667, 0.3333, 0.2356], ["Si", 0.3333, 0.6667, 0.2356], ["Si", 0.3333, 0.1667, 0.2356], ["Si", 0.5, 0.5, 0.2356], ["Si", 0.6667, 0.8333, 0.2356], ["Si", 0.5, 1.0, 0.2356], ["Si", 0.6667, 0.3333, 0.2356], ["Si", 0.8333, 0.6667, 0.2356], ["Si", 0.8333, 0.1667, 0.2356], ["C", 0.1667, 0.6667, 0.2503], ["C", 0.3333, 0.0, 0.2503], ["C", 0.1667, 0.1667, 0.2503], ["C", 0.3333, 0.5, 0.2503], ["C", 0.5, 0.8333, 0.2503], ["C", 0.5, 0.3333, 0.2503], ["C", 0.6667, 0.6667, 0.2503], ["C", 0.8333, 0.0, 0.2503], ["C", 0.6667, 0.1667, 0.2503], ["C", 0.8333, 0.5, 0.2503], ["C", 0.0, 0.8333, 0.2503], ["C", 0.0, 0.3333, 0.2503], ["H", 0.1667, 0.6667, 0.2753], ["H", 0.3333, 0.0, 0.2753], ["H", 0.1667, 0.1667, 0.2753], ["H", 0.3333, 0.5, 0.2753], ["H", 0.5, 0.8333, 0.2753], ["H", 0.5, 0.3333, 0.2753], ["H", 0.6667, 0.6667, 0.2753], ["H", 0.8333, 0.0, 0.2753], ["H", 0.6667, 0.1667, 0.2753], ["H", 0.8333, 0.5, 0.2753], ["H", 0.0, 0.8333, 0.2753], ["H", 0.0, 0.3333, 0.2753], ["Zr", 0.931, 0.7908, 0.8182], ["Be", 0.9971, 0.7726, 0.9457], ["O", 0.5562, 0.3911, 0.7673], ["O", 0.3658, 0.1599, 0.7413], ["O", 0.5331, 0.5009, 0.6803], ["O", 0.0665, 0.9814, 0.7943], ["Zr", 0.4648, 0.8514, 0.7874], ["O", 0.681, 0.8414, 0.9619], ["O", 0.6091, 0.6365, 0.8396], ["O", 0.1748, 0.7565, 0.8735], ["O", 0.1059, 0.4309, 0.9157], ["O", 0.5173, 0.3445, 0.9051], ["Zr", 0.5868, 0.2705, 0.8031], ["Be", 0.1298, 0.3041, 0.929], ["Zr", 0.0117, 0.9855, 0.8961], ["O", 0.4971, 0.6492, 0.7865], ["O", 0.9748, 0.9871, 0.9597], ["O", 0.6577, 0.1394, 0.9153], ["Be", 0.9639, 0.3395, 0.6935], ["Be", 0.8324, 0.2682, 0.7922], ["O", 0.6266, 0.6446, 0.9076], ["Be", 0.4496, 0.0718, 0.7458], ["O", 0.3502, 0.1971, 0.6793], ["Zr", 0.1382, 0.3867, 0.8682], ["O", 0.934, 0.3438, 0.729], ["O", 0.6083, 0.8867, 0.747], ["Be", 0.8314, 0.9926, 0.9496], ["Be", 0.1306, 0.3065, 0.796], ["Be", 0.7006, 0.7996, 0.7453], ["O", 0.8394, 0.9086, 0.7606], ["Zr", 0.841, 0.4273, 0.8567], ["O", 0.7583, 0.2369, 0.8244], ["Be", 0.1554, 0.6849, 0.8358], ["O", 0.2752, 0.3074, 0.7886], ["O", 0.3195, 0.7104, 0.6766], ["O", 0.2987, 0.3307, 0.8563], ["O", 0.674, 0.9365, 0.8059], ["O", 0.8238, 0.4628, 0.9039], ["O", 0.0066, 0.4837, 0.9622], ["Zr", 0.3403, 0.521, 0.7577], ["O", 0.8442, 0.6654, 0.9622], ["O", 0.1563, 0.8547, 0.6806], ["O", 0.4262, 0.6315, 0.719], ["O", 0.6279, 0.9616, 0.8665], ["Be", 0.0165, 0.7179, 0.8825], ["O", 0.0678, 0.7055, 0.8045], ["O", 0.6241, 0.2004, 0.7274], ["O", 0.9735, 0.783, 0.9101], ["O", 0.5272, 0.4999, 0.9632], ["O", 0.5079, 0.0587, 0.7806], ["Be", 0.1611, 0.51, 0.9489], ["Be", 0.9787, 0.2517, 0.7511], ["O", 0.3445, 0.5783, 0.8758], ["Be", 0.6483, 0.7927, 0.9237], ["O", 0.9092, 0.652, 0.8548], ["O", 0.0921, 0.2003, 0.9018], ["Be", 0.6577, 0.9955, 0.9036], ["Be", 0.1785, 0.8484, 0.72], ["Zr", 0.5366, 0.3416, 0.7128], ["O", 0.9768, 0.4896, 0.6794], ["O", 0.7696, 0.4833, 0.7268], ["Zr", 0.0556, 0.5769, 0.7676], ["Zr", 0.2059, 0.141, 0.8264], ["O", 0.8216, 0.1958, 0.6789], ["Be", 0.5682, 0.6395, 0.702], ["O", 0.6282, 0.7975, 0.6809], ["Be", 0.0101, 0.8599, 0.6927], ["O", 0.3398, 0.7761, 0.8271], ["Be", 0.7872, 0.3461, 0.7393], ["Be", 0.3722, 0.2882, 0.7618], ["O", 0.1348, 0.9661, 0.8562], ["Be", 0.9145, 0.5822, 0.7034], ["Zr", 0.176, 0.1565, 0.71], ["O", 0.11, 0.4065, 0.7734], ["O", 0.6855, 0.3401, 0.9599], ["Zr", 0.4062, 0.8049, 0.8726], ["O", 0.5394, 0.0176, 0.6776], ["O", 0.0528, 0.2346, 0.8276], ["O", 0.8553, 0.1589, 0.7758], ["O", 0.279, 0.6783, 0.7657], ["O", 0.3626, 0.17, 0.9621], ["O", 0.5172, 0.829, 0.9163], ["O", 0.1396, 0.8184, 0.962], ["Be", 0.4329, 0.8183, 0.9467], ["O", 0.6616, 0.6503, 0.7324], ["O", 0.4655, 0.9667, 0.9607], ["Zr", 0.4633, 0.8343, 0.7077], ["O", 0.7647, 0.6515, 0.7898], ["O", 0.3491, 0.3634, 0.7302], ["O", 0.648, 0.3953, 0.8416], ["O", 0.8485, 0.154, 0.9611], ["O", 0.4047, 0.9866, 0.8856], ["O", 0.1219, 0.3064, 0.6815], ["Zr", 0.8023, 0.0655, 0.84], ["Be", 0.6195, 0.6413, 0.8045], ["O", 0.8952, 0.9441, 0.8516], ["O", 0.6473, 0.3078, 0.676], ["Zr", 0.8498, 0.3078, 0.9262], ["O", 0.8934, 0.2728, 0.8776], ["O", 0.8798, 0.6914, 0.6808], ["O", 0.0515, 0.6756, 0.7292], ["O", 0.7938, 0.9591, 0.9131], ["O", 0.1772, 0.3587, 0.9621], ["O", 0.2267, 0.0354, 0.9087], ["O", 0.3934, 0.163, 0.82], ["Be", 0.0068, 0.9859, 0.7579], ["O", 0.3486, 0.9122, 0.7307], ["Zr", 0.4958, 0.501, 0.8709], ["Be", 0.2415, 0.9429, 0.8804], ["Be", 0.7078, 0.5622, 0.7548], ["O", 0.0831, 0.9355, 0.7277], ["O", 0.056, 0.1585, 0.7444], ["Zr", 0.6708, 0.5085, 0.9329], ["Zr", 0.4394, 0.1332, 0.923], ["Be", 0.6643, 0.1755, 0.6916], ["O", 0.8284, 0.3957, 0.7772], ["Be", 0.7607, 0.9914, 0.7718], ["O", 0.3167, 0.6615, 0.9608], ["O", 0.0107, 0.9992, 0.6784], ["O", 0.067, 0.5092, 0.843]]}, "definitions": "The barrier for holes is the channel's valence edge less the insulator's, and that for electrons is the insulator's conduction edge less the channel's. By our own rule, the glass's valence edge passes over one filled level for every 20 anions, which in oxides usually puts it 0.2 to 0.7 eV under the highest, and with nitrogen can put it further. Its conduction edge passes over up to as many empty levels that are spread over fewer than ten atoms.", "run_times": ["r²SCAN and HSE06 on the channel's crystal (8 atoms): 8 s on 16 vCPUs (Intel Xeon).", "melt, quench and vibrations of the glass with PET-MAD, 6 runs (120 atoms): 2,564 to 3,360 s each on 4 vCPUs (AMD EPYC).", "r²SCAN relaxation of the glass in the DFT code, 6 runs (120 atoms): 174 to 343 s each on 16 vCPUs (AMD EPYC, Intel Xeon).", "levels of the glass in the DFT code, once with HSE06 and twice with dielectric-dependent PBE0, 6 runs (120 atoms): 174 to 747 s each on 16 vCPUs (AMD EPYC, Intel Xeon).", "melt and quench of the insulator on the channel with PET-MAD, 10 runs (288 atoms): 1,456 to 3,113 s each on 16 vCPUs (AMD EPYC).", "r²SCAN relaxation of the stack in the DFT code, 10 runs (384 atoms): 166 to 256 s each on 16 vCPUs (AMD EPYC, Intel Xeon)."]}